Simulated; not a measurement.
{"formula": "KNaNdNbO5", "space_group": "P4/nmm", "property": "surface energy and band edges", "of": {"face": "(1 0 1)", "termination": "Na, with 2 O at 0.87 Å beneath it as cut"}, "method": {"name": "r²SCAN on a slab, with HSE06 for the band edges that are marked so", "program": "our DFT code", "known_error": "In our tests on ten faces, ionisation energies were on average 0.4 eV off in HSE06 and 0.8 in r²SCAN, and up to 1.1 and 1.7 too low (MgO), and seven faces' affinities 0.3 and 0.4 eV off on average, and up to 0.9 and 1.2; the surface energy is untested."}, "notes": ["The cut parts a slightly buckled plane of atoms, and a face that ends in the whole plane can have very different values.", "The cut breaks 10.4 K–O (2.88 to 3.38 Å), 6.9 Na–O (2.30 Å) and 6.9 Nd–O (2.48 Å) bonds per nm², for the two new faces together.", "The band edges leave out the 4f levels of Nd, which may really lie in the gap and set the ionisation energy or the affinity.", "The slab is bare and stoichiometric. A learned potential (PET-OMat) chose its cut and starting positions, from which r²SCAN relaxed it, with its middle held. A reconstruction may have been missed.", "The remaining notes are on the crystal's structure and ground state.", "Nd is calculated as trivalent, with its 4f electrons held in the core, so their moment and levels are left out. Its PAW file is pslibrary's, regenerated with an added f projector that was set by agreement with VASP.", "The gap in r²SCAN is usually too narrow, but the 4f levels that are left out, above all Pr's and Tb's, can really lie inside a wide gap, and make the real one narrower still."], "values": {"surface_energy_J_per_m2": 0.66, "ionisation_energy_eV": 4.46, "electron_affinity_eV": 0.61, "ionisation_energy_hse06_eV": 5.18, "electron_affinity_hse06_eV": 0.31, "tensile_surface_stress_averaged_over_directions_N_per_m": 0.1, "outer_atoms_move_out_from_slab_middle_A": {"Na": -0.19}}, "structure": {"origin_choice": 2, "cell": {"a": 5.736, "c": 8.247}, "sites": [["K", "2a", 0.75, 0.25, 0], ["Na", "2c", 0.25, 0.25, 0.2413], ["Nd", "2b", 0.75, 0.25, 0.5], ["Nb", "2c", 0.25, 0.25, 0.7439], ["O", "2c", 0.25, 0.25, 0.9667], ["O", "8j", 0.0199, 0.0199, 0.6725]], "relaxed_in": "r²SCAN", "starting_structure": "a calculated one from the Materials Project", "slab": {"atoms": 90, "thickness_A": 23.5, "surface_cell": {"a": 5.74, "b": 10.05, "gamma": 90.0}}}, "ground_state": {"method": "r²SCAN", "program": "our DFT code", "energy_above_hull_meV_per_atom": 0, "magnetic_order_without_4f_moments": "none"}, "notes_on_the_results": {"notes": ["Another cut of this face gives 0.76 J/m²."]}, "run_times": {"this_property": ["The learned potential PET-OMat, first guess at the structure, which DFT may not use (18 atoms): 8 s on 4 vCPUs (AMD EPYC).", "The learned potential PET-OMat, screening and relaxations of candidate slabs, 3 runs (at most 128 atoms): from 1.8 min (1 face) to 17 min (13 faces) on 16 vCPUs (AMD EPYC), summing to 22 min.", "Our DFT code, r²SCAN relaxation in a fixed cell, 8 runs (cell with vacuum): from 12 s (36 atoms, 9 k-points, 5 steps) to 2.6 min (180 atoms, 4 k-points, 7 steps) on 16 vCPUs (AMD EPYC), summing to 6.6 min.", "Our DFT code, r²SCAN single point, 9 runs (cell with vacuum): from 16 s (54 atoms, 6 k-points) to 71 s (180 atoms, 4 k-points) on 16 vCPUs (AMD EPYC), summing to 4.8 min.", "Our DFT code, r²SCAN single point, 7 runs: from 12 s (18 atoms, 48 k-points) to 40 s (36 atoms, 16 k-points, cell with vacuum) on 4 vCPUs (AMD EPYC), summing to 2.4 min.", "Our DFT code, r²SCAN single point with band energies, 4 runs (cell with vacuum): from 30 s (54 atoms, 16 k-points, bands at 28 k-points) to 3.8 min (180 atoms, 4 k-points, bands at 14 k-points) on 16 vCPUs (AMD EPYC), summing to 6.2 min.", "Our DFT code, r²SCAN single point with band energies (18 atoms, 32 k-points, bands at 1 k-point): 8 s on 4 vCPUs (AMD EPYC).", "Our DFT code, HSE06 single point, 4 runs: from 32 s (18 atoms, 32 k-points) to 43 min (54 atoms, 6 k-points, cell with vacuum) on 16 vCPUs (AMD EPYC), summing to 53 min.", "Our DFT code, HSE06 single point (108 atoms, 4 k-points, cell with vacuum): 2.5 h on 32 vCPUs (Intel Xeon).", "Together these used 105 vCPU-hours.", "These runs were for 4 cuts of its faces together."]}}